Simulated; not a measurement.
{"formula": "Li2O2", "space_group": "C2/m", "property": "vacancy", "of": {"defect": "O vacancy", "charge": 0}, "method": {"name": "r²SCAN supercell, relaxed in a fixed cell", "program": "dft", "known_error": "In 25 pure metals the vacancy's energy was 0.3 eV from the measured one on average and up to 1.1 eV off, and O's in twelve oxides 0.8 eV and up to 1.9; no alloy or metallic compound was checked, and of magnetic compounds only two oxides, whose O vacancies were 0.3 and 0.9 eV too high."}, "notes": ["It is in a supercell of 96 atoms that repeats every 10.4 Å.", "In the compound the chemical potential of O is at most its element's, and wherever it is lower, the vacancy costs less by as much.", "Only the neutral defect was calculated, though in a crystal with a gap a charged one may cost less.", "The remaining notes are on the crystal's structure and ground state.", "The gap in r²SCAN is typically 20 to 30% too narrow, by our tests."], "caution": "The crystal's structure or ground state is in some doubt; see the notes after the results.", "structure": {"cell": {"a": 5.631, "b": 3.473, "c": 3.885, "beta": 112.48}, "sites": [["Li", "4i", 0.2167, 0, 0.2509], ["O", "4i", 0.1133, 0, 0.6837]], "relaxed_in": "r²SCAN", "starting_structure": "a calculated one from the Alexandria database"}, "values": {"formation_energy_with_its_atom_put_in_its_element_eV": 0.8, "the_same_with_no_atom_moved_eV": 1.68, "element_as": "O₂ molecules", "change_of_net_moment_muB": 0.0}, "ground_state": {"method": "r²SCAN", "program": "dft", "energy_above_hull_meV_per_atom": 22, "magnetic_order": "none"}, "notes_on_the_results": {"notes": ["Relaxing moves the nearest atom, O, by 0.75 Å inwards. The distances that shorten by 0.4 Å or more, to under 3.6 Å, are 2 Li–O from 2.82 to 2.06 Å, 1 Li–O from 3.39 to 2.82 Å, 1 O–O from 3.89 to 3.46 Å and 2 O–O from 4.20 to 3.51 Å.", "The crystal's gap in r²SCAN is 3.28 eV, and the vacancy leaves no level deep in it, and no free electrons or holes.", "A learned potential (PET-OMat) gave DFT its first guess, and found no other low minimum by pushing the atoms around this vacancy. From the undistorted crystal, DFT reached the same energy.", "The remaining notes are on the crystal's structure and ground state.", "The crystal lies 22 meV per atom above another structure of this formula, one from the Materials Project in space group P6_3/mmc."]}, "run_times": {"this_property": ["The learned potential PET-OMat, relaxations of a supercell with a vacancy (95 atoms, 1 defect position): 52 s on 16 vCPUs (AMD EPYC).", "r²SCAN relaxation in a fixed cell, 3 runs (9 k-points): from 16 s (96 atoms, 5 steps) to 44 s (95 atoms, 8 steps) on 16 vCPUs (Intel Xeon), summing to 88 s.", "r²SCAN single point, 6 runs (95 atoms): from 17 s (9 k-points) to 34 s (9 k-points, spin-polarised) on 16 vCPUs (Intel Xeon), summing to 2.5 min.", "r²SCAN single point, 2 runs (4 atoms): 6 s (216 k-points) and 12 s (576 k-points) on 4 vCPUs (Intel Xeon).", "Together these used 79 vCPU-minutes.", "Its runs, timed or not, include those on the perfect crystal, but not any shared ones behind its element's energy."]}}